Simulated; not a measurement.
{"material": "amorphous SiO₂/largely crystalline HfO₂ with an oxide layer of 50% Dy and 50% Ra, at 3.6×10¹⁴ cations/cm²", "family": "thinner and thicker dipole layers between amorphous silica and largely crystalline hafnia", "design": {"dopant": "Ra", "codopant": "Dy", "share": 50, "cations": 4}, "added_cations_1e14_per_cm2": {"Dy": 1.81, "Ra": 1.81}, "method": "Learned potentials made this structure. NEP89 quenched the two films, and PET-MAD relaxed them, and then, with every mass set to 25 u, melted the middle of the stack at 5000 K, held it at 3200 K for 4.5 ps, cooled it to 1400 K in 9 ps and then to 100 K, and relaxed it. r²SCAN in our DFT code at 500 eV (PAW, Γ point, dipole correction) then relaxed it for up to 12 steps, towards 0.12 eV/Å. Atoms tagged 0 stayed where the potentials put them, and those tagged 2 moved as one body. The undoped stacks' and crystalline oxides' values were calculated beforehand in our DFT code, with the same PAW files. A threshold shift is the vacuum step of a blank, which is the same stack with a layer of HfO₂, less this stack's. The learned potential is poor for open 4f shells, so it melted Y in place of Dy, and only the DFT relaxation tells the two apart. There Dy is trivalent, with its 4f electrons held in the core, so their levels are left out of the gap. The blank's layer has as many cations as this one. What HSE06 adds to the blank is taken from a blank with eight. No cell was tested for whether bonds still join the silica to the hafnia.", "check_against_measurements": "At this dose the method failed its check. With La, Al and Y, mean shifts from the blank were 0.165 V off, where predicting no shift gives 0.166, though the three came out in the measured order. From the stack with no layer, which wasn't the check's zero, they were 0.05 V off. The measured values were interpolated or scaled from other doses, and the other elements and quantities are unchecked at this one. Measured with Dy alone, in other stacks: about −0.25 V from a 1 nm cap, of which an unknown share reached the interface (Van Elshocht et al., Journal of Vacuum Science and Technology B 27, 209, 2009). No measured shift was compared for Ra.", "limits": "There is no silicon channel, gate metal or fixed charge, and the layer was put at the interface by hand. The potentials have no explicit long-range electrostatics. PET-MAD's energies favour large dipoles more than r²SCAN's do, so it probably exaggerates differences between layers. The slab's free faces can set its gap. The melt's height is fixed by an assumed volume for each oxide, which the added thickness mostly repeats.", "note": "This is one small glass. Its step scatters from glass to glass by 0.6 to 1.2 V, depending on the layer, so only the mean of many is a prediction. A state's shares are as our DFT code divides it among the atoms, and another division would give other shares.", "caution": "Some of these results are doubtful; see the notes after them.", "zero_of_the_shifts": "The blank only adds HfO₂ to HfO₂, which should shift nothing, yet its vacuum step lies 0.21 ± 0.05 V from that of the stack with no layer, for an unknown cause. So the zero of these shifts is unsure by about that much, and those from the blank were mostly more negative than the measured ones.", "threshold_shift_of_all_cells_V": {"mean": -0.518, "standard_error": 0.079, "cells": 128, "mean_from_the_stack_with_no_layer": -0.305}, "r2SCAN": {"vacuum_step_hafnia_less_silica_eV": -1.637, "slab_gap_eV": 3.472, "highest_filled_state_shares": {"Si": 0.04, "O": 0.93, "Hf": 0.0, "Dy": 0.0, "Ra": 0.02}, "lowest_empty_state_shares": {"Si": 0.0, "O": 0.42, "Hf": 0.52, "Dy": 0.01, "Ra": 0.06}, "threshold_shift_V": 0.036, "largest_force_left_eV_per_angstrom": 0.113, "dopants": {"Dy": {"effective_coordination_number": 3.4, "oxygen_bond_angstrom": 2.127, "share_of_its_oxygens_on_Si": 0.62, "share_of_its_oxygens_on_Hf": 0.5}, "Ra": {"effective_coordination_number": 6.43, "oxygen_bond_angstrom": 2.786, "share_of_its_oxygens_on_Si": 0.35, "share_of_its_oxygens_on_Hf": 0.76}}, "Si_O_Si_bridges": 43, "oxygens_on_one_Si": 10, "O_O_bonds": 0}, "structure_from_the_learned_potentials": {"cell_angstrom": [10.5, 10.5, 28.0], "elements": "Si Si O O Si O O Si O Si Si Si O O O O Si Si O O O O Si O O O O O Si O Si O O O O O Si O Si O Si O O O O O O O O O Si O Si Si Si Si O Si O O O O O Si Si O O O O O O Si O O O O O O Hf O O O O O Hf O O Hf O Hf O O Hf O O O Hf Hf O Hf Hf O O Hf O O O O Hf Hf O Hf Hf Hf O O O O Hf O O O O O O O Hf O Hf Hf O O Hf O O O O Hf Hf Hf O Hf O O O O Dy Ra Dy Ra O O O", "tags": "100111101110010111010010101001011010100111000111111010001110000100111010112212212112222221111121121222211212222121211112221111112122212121211122111111111", "positions_angstrom": [[8.344, 2.402, 11.461], [10.06, 7.42, 6.256], [2.42, 7.739, 7.394], [3.785, 8.132, 9.69], [0.824, 1.638, 14.606], [0.64, 3.502, 9.36], [6.251, 5.609, 10.127], [6.4, 3.985, 6.802], [5.639, 0.02, 10.68], [2.399, 1.655, 11.859], [6.742, 9.855, 14.62], [7.18, 6.887, 5.95], [9.618, 8.591, 7.308], [3.966, 1.359, 12.339], [2.889, 2.609, 8.318], [0.688, 9.467, 9.897], [0.628, 3.69, 10.953], [7.516, 4.724, 9.564], [6.654, 5.325, 5.86], [0.412, 5.215, 11.353], [2.307, 5.9, 5.599], [6.117, 7.909, 5.219], [4.946, 5.161, 10.994], [0.992, 3.598, 6.793], [4.072, 4.292, 9.966], [8.722, 7.001, 5.39], [9.818, 7.604, 10.922], [6.251, 1.048, 8.366], [8.091, 9.01, 7.673], [5.835, 10.336, 13.354], [3.432, 8.661, 8.245], [2.175, 0.857, 10.514], [0.099, 3.107, 14.911], [0.709, 1.144, 8.24], [9.955, 2.695, 11.477], [4.889, 4.062, 7.372], [9.5, 6.055, 11.203], [2.571, 5.163, 8.073], [4.986, 8.916, 5.844], [4.302, 6.55, 11.616], [1.553, 0.12, 9.193], [0.331, 9.256, 12.697], [0.806, 8.001, 5.352], [0.138, 6.085, 7.017], [6.625, 2.439, 6.221], [7.164, 0.798, 15.303], [7.517, 3.46, 10.567], [8.616, 5.824, 12.483], [7.908, 2.387, 13.009], [8.861, 5.554, 9.778], [3.45, 7.868, 11.225], [2.778, 10.134, 8.237], [0.542, 8.57, 11.273], [1.266, 2.675, 8.127], [3.678, 4.028, 8.439], [6.469, 0.862, 6.742], [5.168, 4.351, 12.353], [4.875, 10.455, 12.089], [6.148, 2.66, 17.183], [7.447, 4.266, 8.002], [7.717, 10.283, 6.685], [4.834, 8.659, 7.45], [3.55, 8.438, 5.158], [6.909, 0.311, 9.694], [1.484, 5.181, 6.847], [7.299, 7.582, 7.435], [2.087, 3.233, 11.611], [7.69, 9.486, 9.167], [8.018, 1.036, 10.63], [5.354, 0.035, 5.817], [3.92, 9.15, 12.107], [2.321, 7.546, 5.78], [9.964, 0.742, 14.687], [0.987, 2.595, 17.653], [3.7, 4.262, 22.791], [6.146, 7.757, 22.839], [10.32, 0.659, 18.877], [6.465, 6.005, 21.027], [7.582, 0.757, 21.307], [2.617, 3.882, 15.358], [3.744, 6.002, 20.831], [8.024, 4.201, 19.124], [5.194, 7.993, 18.842], [8.999, 9.504, 20.83], [7.583, 4.256, 21.313], [8.953, 7.757, 22.788], [3.699, 0.758, 22.782], [2.334, 7.754, 21.309], [6.141, 0.752, 22.832], [1.28, 0.47, 17.484], [7.933, 9.501, 17.198], [0.655, 6.539, 15.916], [9.217, 9.434, 18.728], [10.337, 7.579, 18.763], [8.947, 0.759, 22.783], [5.922, 8.887, 15.636], [1.074, 4.552, 16.332], [10.247, 6.005, 22.416], [2.52, 0.569, 19.128], [2.334, 4.256, 21.313], [4.999, 9.503, 22.41], [6.464, 2.507, 21.025], [1.219, 9.506, 21.029], [6.44, 4.614, 16.844], [5.168, 0.194, 17.957], [6.144, 4.252, 22.842], [5.383, 4.369, 15.211], [8.993, 2.51, 20.831], [4.996, 6.003, 22.418], [2.331, 0.757, 21.311], [3.744, 2.513, 20.832], [8.942, 5.988, 18.731], [7.585, 7.754, 21.312], [6.975, 0.905, 17.432], [1.215, 6.004, 21.022], [7.814, 7.817, 19.191], [2.612, 7.732, 19.202], [5.18, 4.609, 18.672], [9.634, 2.693, 18.655], [8.951, 4.262, 22.788], [3.747, 9.502, 20.826], [1.214, 2.505, 21.021], [7.964, 4.187, 15.514], [1.899, 1.09, 15.67], [8.759, 2.045, 17.038], [10.278, 4.67, 18.031], [1.355, 7.603, 17.482], [7.988, 8.952, 14.123], [10.246, 9.504, 22.418], [4.136, 6.226, 18.597], [0.896, 7.753, 22.838], [0.89, 0.757, 22.84], [4.996, 2.505, 22.417], [5.239, 6.427, 16.864], [0.894, 4.253, 22.839], [7.813, 0.674, 19.222], [3.703, 7.756, 22.781], [3.83, 9.503, 18.759], [10.245, 2.506, 22.415], [6.56, 7.942, 17.356], [2.417, 5.636, 17.664], [8.533, 2.441, 14.918], [6.47, 9.504, 21.019], [8.993, 6.007, 20.83], [1.55, 1.389, 13.186], [0.103, 9.34, 16.938], [10.019, 9.063, 14.615], [6.646, 6.329, 13.707], [4.138, 3.36, 13.953], [3.766, 2.668, 17.997], [7.778, 6.321, 17.105], [1.892, 7.652, 11.415], [2.601, 9.255, 17.174]]}, "structure_after_r2SCAN": {"cell_angstrom": [10.5, 10.5, 28.0], "elements": "Si Si O O Si O O Si O Si Si Si O O O O Si Si O O O O Si O O O O O Si O Si O O O O O Si O Si O Si O O O O O O O O O Si O Si Si Si Si O Si O O O O O Si Si O O O O O O Si O O O O O O Hf O O O O O Hf O O Hf O Hf O O Hf O O O Hf Hf O Hf Hf O O Hf O O O O Hf Hf O Hf Hf Hf O O O O Hf O O O O O O O Hf O Hf Hf O O Hf O O O O Hf Hf Hf O Hf O O O O Dy Ra Dy Ra O O O", "tags": "100111101110010111010010101001011010100111000111111010001110000100111010112212212112222221111121121222211212222121211112221111112122212121211122111111111", "positions_angstrom": [[8.368, 2.366, 11.438], [10.06, 7.42, 6.256], [2.42, 7.739, 7.394], [3.801, 8.108, 9.674], [0.882, 1.558, 14.578], [0.639, 3.512, 9.351], [6.264, 5.587, 10.12], [6.4, 3.985, 6.802], [5.634, -0.02, 10.648], [2.408, 1.631, 11.819], [6.783, 9.77, 14.529], [7.18, 6.887, 5.95], [9.618, 8.591, 7.308], [3.98, 1.327, 12.28], [2.889, 2.609, 8.318], [0.694, 9.419, 9.864], [0.63, 3.67, 10.949], [7.538, 4.721, 9.565], [6.654, 5.325, 5.86], [0.388, 5.18, 11.382], [2.307, 5.9, 5.599], [6.117, 7.909, 5.219], [4.965, 5.149, 10.992], [0.992, 3.598, 6.793], [4.074, 4.295, 9.963], [8.722, 7.001, 5.39], [9.821, 7.588, 10.976], [6.251, 1.048, 8.366], [8.091, 9.01, 7.673], [5.831, 10.296, 13.314], [3.432, 8.661, 8.245], [2.161, 0.828, 10.49], [0.12, 3.01, 14.854], [0.709, 1.144, 8.24], [9.981, 2.639, 11.454], [4.889, 4.062, 7.372], [9.483, 6.033, 11.215], [2.571, 5.163, 8.073], [4.986, 8.916, 5.844], [4.33, 6.542, 11.611], [1.537, 0.099, 9.177], [0.437, 9.266, 12.665], [0.806, 8.001, 5.352], [0.138, 6.085, 7.017], [6.625, 2.439, 6.221], [7.186, 0.698, 15.247], [7.564, 3.45, 10.557], [8.563, 5.782, 12.459], [7.935, 2.3, 12.981], [8.876, 5.567, 9.76], [3.458, 7.836, 11.204], [2.778, 10.134, 8.237], [0.57, 8.536, 11.253], [1.266, 2.675, 8.127], [3.678, 4.028, 8.439], [6.469, 0.862, 6.742], [5.167, 4.33, 12.348], [4.872, 10.417, 12.054], [6.267, 2.542, 17.258], [7.447, 4.266, 8.002], [7.717, 10.283, 6.685], [4.834, 8.659, 7.45], [3.55, 8.438, 5.158], [6.907, 0.292, 9.683], [1.484, 5.181, 6.847], [7.299, 7.582, 7.435], [2.096, 3.207, 11.58], [7.688, 9.469, 9.163], [8.022, 1.015, 10.599], [5.354, 0.035, 5.817], [3.892, 9.134, 12.08], [2.321, 7.546, 5.78], [10.046, 0.63, 14.69], [1.018, 2.492, 17.597], [3.766, 4.138, 22.708], [6.212, 7.632, 22.756], [10.381, 0.54, 18.827], [6.531, 5.88, 20.944], [7.648, 0.633, 21.224], [2.606, 3.859, 15.213], [3.811, 5.877, 20.748], [8.077, 4.093, 19.044], [5.23, 7.862, 18.759], [9.065, 9.38, 20.747], [7.649, 4.132, 21.23], [9.019, 7.633, 22.705], [3.765, 0.633, 22.699], [2.4, 7.63, 21.226], [6.207, 0.628, 22.749], [1.319, 0.37, 17.419], [8.003, 9.363, 17.099], [0.678, 6.471, 15.822], [9.272, 9.32, 18.641], [10.381, 7.458, 18.676], [9.013, 0.635, 22.7], [5.988, 8.754, 15.521], [1.081, 4.49, 16.22], [10.313, 5.88, 22.333], [2.588, 0.456, 19.035], [2.4, 4.132, 21.23], [5.065, 9.378, 22.327], [6.53, 2.383, 20.942], [1.285, 9.381, 20.946], [6.505, 4.474, 16.83], [5.226, 0.007, 17.81], [6.21, 4.128, 22.759], [5.404, 4.095, 15.25], [9.059, 2.386, 20.748], [5.062, 5.879, 22.335], [2.397, 0.632, 21.228], [3.81, 2.388, 20.749], [8.987, 5.882, 18.644], [7.652, 7.63, 21.229], [7.021, 0.771, 17.367], [1.281, 5.88, 20.938], [7.859, 7.707, 19.111], [2.65, 7.621, 19.116], [5.218, 4.52, 18.616], [9.684, 2.579, 18.572], [9.017, 4.138, 22.705], [3.813, 9.378, 20.743], [1.28, 2.381, 20.938], [8.029, 4.063, 15.508], [1.987, 1.042, 15.631], [8.833, 1.885, 16.97], [10.311, 4.573, 17.934], [1.399, 7.498, 17.397], [8.038, 8.919, 13.989], [10.312, 9.38, 22.335], [4.174, 6.11, 18.479], [0.962, 7.628, 22.755], [0.956, 0.632, 22.757], [5.062, 2.381, 22.334], [5.286, 6.313, 16.758], [0.96, 4.128, 22.756], [7.867, 0.523, 19.147], [3.769, 7.631, 22.698], [3.872, 9.383, 18.666], [10.311, 2.381, 22.332], [6.598, 7.838, 17.282], [2.435, 5.527, 17.566], [8.58, 2.334, 14.88], [6.536, 9.379, 20.936], [9.059, 5.883, 20.747], [1.583, 1.345, 13.149], [0.149, 9.237, 16.882], [10.053, 8.957, 14.54], [6.591, 6.276, 13.793], [4.153, 3.261, 13.889], [3.794, 2.552, 17.819], [7.822, 6.226, 17.025], [1.902, 7.588, 11.37], [2.645, 9.134, 17.078]]}, "notes_on_the_results": {"known_limit": "Where our DFT code holds a lanthanide's 4f shell in the core, it uses pslibrary's PAW files with an added f projector. That projector was set by agreement with VASP, so a repeat in VASP isn't wholly independent. "}, "run_times": ["melt and quench of 2 cells with the learned potential PET-MAD, 64 runs (153 atoms): 2,595 to 5,361 s each on 4 vCPUs (AMD EPYC, Intel Xeon).", "r²SCAN relaxation in our DFT code, 128 runs (153 atoms): 208 to 2,687 s each on 16 vCPUs (AMD EPYC, Intel Xeon).", "HSE06 single point in our DFT code, 4 runs (153 atoms): 413 to 945 s each on 16 vCPUs (AMD EPYC, Intel Xeon)."]}